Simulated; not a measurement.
{"step": "Ta(CH3)Cl* → Ta(CH3)* + Cl*", "face": "Al₃Ta(110)", "about": "Part of a network of reactions for the thermal atomic layer deposition of Al3Ta on itself. The slab was cut from the crystal at rev-vdW-DF2's lattice (a = 3.846, c = 8.550 Å), and is 8.1 Å thick, with its lowest 57% of atoms held and Al outermost. In rev-vdW-DF2 it had the lowest surface energy of 23 endings of 9 low-index faces that aren't polar, each in its smallest cell, at chemical potentials midway between those of the film's equilibria with its two neighbouring solids. In rev-vdW-DF2's tests of this slab with Cl, CO and an adatom, a finer k-mesh than the energies' moved an energy of adsorption by up to 0.01 eV (0.7%), a wider cell (where the site was the same) by 0.01 eV (0.6%), and more held layers by 0.04 eV (2.3%), where the percentages are of those energies' mean size.", "method": "Plane-wave PAW DFT in our DFT code. rev-vdW-DF2 made the structures and vibrations, from starts that learned potentials proposed, and r²SCAN+rVV10, optB88-vdW and RPBE are single points on those structures. optB88-vdW is close kin to rev-vdW-DF2, so their agreement shows little, and RPBE has no dispersion, so it binds large fragments too weakly. A star marks what is adsorbed. Each fragment is alone in its cell on a clean face, where a film that grows is crowded and rough. Energies are electronic, with no zero-point energy unless they say so. The slab is Al66Ta18, with its lowest 48 atoms held, in a cell of 1.40 nm² by 25 Å, with a dipole correction. Its k-mesh is 2×2 shifted for structures and 3×3 for energies, which are extrapolated from a Gaussian smearing of 0.2 eV. Each energy had a search for lower electronic states. rev-vdW-DF2's also tested for a magnet, and the other methods have spin only where it found one. Wavenumbers are with the slab held still, so by the reduced mass the stretch of a bond to one of its atoms is too low, by up to about half where that atom is much the lighter. Reactants and products are each at their lowest found, and apart, from runs that aren't among those timed here. Atoms count as bonded within 1.22 times the sum of their covalent radii plus 0.1 Å, and hollows of different stacking aren't told apart.", "search": "The learned potential PET-MAD began 18 scans and 40 guesses with the bonds half made, and refined the lowest, which it also tried at 24 other places. Another learned potential climbed from 32 copies of the lowest tops. DFT tried 3 of the lowest paths, and a lower one may exist. Moves between sites and conformers are taken to be faster than the step. One calculator jumped between all these structures, which is the likely cause of any warning on its trajectory's energy.", "known_errors": ["Against 15 barriers of small molecules on Ru, Rh, Ir and NiAl, derived from measurements (three are those of functionals that match molecular beams, one of them RPBE), the mean absolute error was 0.41 eV (46% of the mean size) in rev-vdW-DF2, 0.50 (55%) in r²SCAN+rVV10, 0.35 (39%) in optB88-vdW and 0.16 (18%) in RPBE. On average rev-vdW-DF2 put the 7 from the gas 0.56 eV (77%) too low, the 5 splittings on the surface 0.29 eV (31%) too low and the 3 recombinations 0.28 eV (22%) too high. In rev-vdW-DF2, 29 differences between them of over 0.2 eV (0.87 on average) were 58% off, and 86% had the right sign. So rev-vdW-DF2 missed our pass mark (0.2 eV and 25%, with differences under 50% off and 85% right in sign). RPBE met it. Trends between faces are barely tested. No measured case had a halogen, a precursor or a large ligand, or was on Mo or a silicide.", "In all 26 whole reactions that were checked against tabulated enthalpies (of metal halides, carbonyls and RuO₄), all four methods put the way from the gaseous precursor to the film too far uphill, by a mean 1.6 to 1.9 eV a molecule (47% to 57% of the mean size). Their spread doesn't show this error, and how it's shared among the steps is unknown.", "A random 162 steps were searched again on PET-MAD alone, about three times as hard and from another seed. In rev-vdW-DF2 its top was over 0.1 eV lower (about 14% of a typical barrier) in 24, and that much higher in 11. Only 10 of the lower ones were converged saddles that lead to the products, and those were at most 0.5 eV lower.", "As a test of the program alone, VASP made r²SCAN+rVV10 single points on the same structures for 1099 steps of smaller fragments without spin. Its barriers differed from our DFT code's by a mean 0.004 eV (0.6% of their mean size), and by at most 0.03."], "outcome": "The top is a saddle that was converged on DFT's forces, with a negative curvature along its mode. DFT relaxations from its two sides gave the structures before and after it. Those could stop at 0.05 eV/Å, so either may be a shelf and no true minimum.", "top_above_the_reactants_eV": {"rev-vdW-DF2": 0.8, "r²SCAN+rVV10": 0.89, "optB88-vdW": 0.78, "RPBE": 0.78, "range": "0.11 eV, 14% of their mean size (0.11 eV without RPBE)"}, "reaction_energy_eV": {"rev-vdW-DF2": 0.67, "r²SCAN+rVV10": 0.76, "optB88-vdW": 0.66, "RPBE": 0.65, "range": "0.11 eV, 16% of their mean size (0.10 eV without RPBE)", "signs": "agree"}, "rates": {"about": "By transition-state theory, at kT/h over the highest in free energy of the top and the two sides, with no tunnelling, diffusion or count of equivalent paths. Where two fragments meet, a constant is per site, and is to be multiplied by both coverages. The adsorbate's atoms vibrate harmonically on a rigid slab, with imaginary modes and those under 50 cm⁻¹ raised to that, which understates the entropy of what is loosely bound.", "°C": [200, 300, 400], "forward": {"rev-vdW-DF2_zero_point_change_to_the_top_eV": -0.02, "rev-vdW-DF2_prefactor_over_the_top_at_300_°C_per_s": "2.6e+12", "log10_rate_constant_per_s": {"rev-vdW-DF2": [4.1, 5.6, 6.6], "r²SCAN+rVV10": [3.2, 4.8, 6.0], "optB88-vdW": [4.4, 5.8, 6.8], "RPBE": [4.4, 5.8, 6.8], "range": [1.2, 1.0, 0.8], "range_without_RPBE": [1.2, 1.0, 0.8]}}, "backward": {"rev-vdW-DF2_zero_point_change_to_the_top_eV": -0.01, "rev-vdW-DF2_prefactor_over_the_top_at_300_°C_per_s": "3.1e+12", "log10_rate_constant_per_s": {"rev-vdW-DF2": [11.1, 11.4, 11.6], "r²SCAN+rVV10": [11.2, 11.4, 11.6], "optB88-vdW": [11.3, 11.5, 11.7], "RPBE": [11.2, 11.4, 11.6], "range": [0.2, 0.1, 0.1], "range_without_RPBE": [0.2, 0.1, 0.1]}}}, "in_rev-vdW-DF2": {"apart": {"Ta(CH3)Cl*": "Ta to 4 Al and 1 Ta", "Ta(CH3)*": "Ta to 5 Al and 1 Ta", "Cl*": "Cl to 2 Al"}, "along_the_path": {"before": {"eV_against_the_top_on_the_structures_mesh": -0.82, "parting_Ta1–Cl6_Å": 2.35, "bonded": "Ta to 4 Al and 1 Ta"}, "top": {"eV_against_the_top_on_the_structures_mesh": 0.0, "parting_Ta1–Cl6_Å": 3.79, "bonded": "Ta to 5 Al and 1 Ta; Cl to 1 Al"}, "after": {"eV_against_the_top_on_the_structures_mesh": -0.02, "parting_Ta1–Cl6_Å": 4.74, "bonded": "Ta to 5 Al and 1 Ta; Cl to 1 Al"}}, "at_the_top": {"bonds_to_the_slab_Å": {"Ta1–Ta(s)": [2.62], "Ta1–Al(s)": [2.72, 2.73, 2.93, 2.94, 3.28], "Cl6–Al(s)": [2.25]}, "own_bonds_Å": {"Ta1–C2": 2.15, "C2–H3": 1.11, "C2–H4": 1.11, "C2–H5": 1.1}, "bader_charge_e": -1.04, "bader_charges_e": {"Ta1": 0.29, "C2": -0.5, "H3": -0.0, "H4": -0.01, "H5": 0.01, "Cl6": -0.83}, "work_function_eV": {"clean": 4.01, "with_it": 4.38}, "d_band_centre_of_the_bonded_atoms_when_clean_eV": 0.47, "largest_move_of_a_slab_atom_Å": 0.24, "wavenumbers_cm-1": "34i 51 65 80 119 125 148 225 248 386 417 549 1130 1340 1358 2816 2875 2987", "structure_Å": "Ta1 0.00 0.00 1.24; C2 1.65 0.03 2.63; H3 1.46 0.94 3.24; H4 1.41 -0.85 3.27; H5 2.72 -0.01 2.40; Cl6 -3.24 1.61 2.37; Ta(s) 0.38 -0.02 -1.35; Al(s) -2.35 0.00 -1.06; Al(s) -1.02 2.27 0.12; Al(s) 1.66 -2.13 0.07; Al(s) 1.68 2.09 0.06; Al(s) -1.08 -2.27 0.20; Al(s) -3.76 2.08 0.23"}}, "run_times": ["a search for a fragment's poses with the learned potential PET-MAD (90 atoms): 376 s on 16 vCPUs (AMD EPYC).", "a search for a step's saddles with the learned potential PET-MAD (90 atoms): 817 s on 16 vCPUs (Intel Xeon).", "rev-vdW-DF2 search for a saddle and its ends in our DFT code, with the learned potential PET-MAD choosing the steps (90 atoms): 1,467 s on 16 vCPUs (Intel Xeon).", "rev-vdW-DF2 relaxation of a slab in our DFT code (84 atoms): 35 s on 16 vCPUs (AMD EPYC).", "rev-vdW-DF2 single point on a slab in our DFT code, with a search for lower electronic states, 3 runs (84 to 90 atoms): 18 to 265 s each on 16 vCPUs (AMD EPYC).", "r²SCAN+rVV10 single point on a slab in our DFT code, with a search for lower electronic states, 2 runs (84 to 90 atoms): 126 to 157 s each on 16 vCPUs (AMD EPYC).", "optB88-vdW single point on a slab in our DFT code, with a search for lower electronic states, 2 runs (84 to 90 atoms): 29 to 55 s each on 16 vCPUs (AMD EPYC).", "RPBE single point on a slab in our DFT code, with a search for lower electronic states, 2 runs (84 to 90 atoms): 28 to 41 s each on 16 vCPUs (AMD EPYC).", "searches for saddles and their ends with a learned potential, and not DFT (90 atoms): 8 s on one shared H100.", "rev-vdW-DF2 force constants of an adsorbate by finite differences in our DFT code (90 atoms): 634 s on 16 vCPUs (AMD EPYC)."]}